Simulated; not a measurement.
{"formula": "Ba3(BO3)P", "space_group": "P6_3/mmc", "property": "refractive index and optical absorption", "method": {"name": "r²SCAN by independent particles, moved to HSE06's gap, without excitons, local fields, phonons or spin–orbit coupling", "program": "dft", "known_error": "In our tests on 54 crystals with direct gaps over 1.2 eV, it missed the refractive index measured below the gap by 3% on average, while Abbe numbers were about a quarter too high, and absorption near the edge was often only half the measured."}, "notes": ["The onsets share the error of HSE06's gap. In our tests on 150 semiconductors to which it gave 1 to 4 eV, HSE06 missed the measured gap by 0.3 eV on average, and was up to about 1 eV too narrow in ionic ones.", "The remaining notes are on the crystal's structure and ground state.", "The gap in r²SCAN is typically 20 to 30% too narrow, by our tests."], "values": {"refractive_index_at_long_wavelengths": 2.18, "electronic_permittivity": 4.75, "refractive_index_at_589_nm": 2.36, "refractive_index_at_589_nm_by_polarisation": {"across c": 2.37, "along c": 2.35}, "birefringence_at_long_wavelengths": 0.019, "birefringence_at_589_nm": 0.024, "abbe_number": null, "onset_of_direct_absorption_at_1_per_μm_eV": 2.64, "onset_above_band_gap_eV": 0.37, "onset_of_direct_absorption_at_10_per_μm_eV": 3.06, "direct_absorption_at_589_nm_per_μm": 0, "efficiency_of_an_ideal_solar_cell_0.5_μm_thick_by_direct_absorption_percent": 8.9}, "structure": {"cell": {"a": 5.515, "c": 13.621}, "sites": [["Ba", "2b", 0, 0, 0.25], ["Ba", "4f", "1/3", "2/3", 0.599], ["B", "2c", "1/3", "2/3", 0.25], ["P", "2a", 0, 0, 0], ["O", "6h", 0.4786, 0.9572, 0.25]], "relaxed_in": "r²SCAN", "starting_structure": "a measured one from the Crystallography Open Database"}, "ground_state": {"method": "r²SCAN", "program": "dft", "energy_above_hull_meV_per_atom": 0, "magnetic_order": "none"}, "notes_on_the_results": {"notes": ["Every transition is moved up by 0.50 eV, which makes the least direct gap 2.52 eV, as in HSE06. The band gap in HSE06 is 2.27 eV, and without phonons nothing is absorbed between the two.", "The transition across r²SCAN's least direct gap, at M, is weak: its Kane energy 2|p|²/m is 0.09 eV, as a mean over polarisations (0.00 across c and 0.26 along c). The first transition at that point whose mean Kane energy is 1 eV or more lies 1.50 eV higher.", "Some polarisation reaches 1 per μm at 2.55 eV, and at 2.64 eV all of them do, a spread of 0.09 eV. By axis, it is first reached at 2.64 eV across c and 2.55 eV along c.", "Up to 10 eV, the mean ε₂, smoothed, has peaks of 5.1 at 3.5 eV, 5.4 at 4.3 eV, 4.8 at 4.9 eV and 5.5 at 6.2 eV.", "The mean index rises by 0.2299 from 656 to 486 nm, for an Abbe number of 5.9, which doesn't count, since the crystal absorbs at or near those wavelengths.", "Sunlight (AM1.5G) offers 9.4 mA/cm² above the band gap of 2.27 eV, of which a film 500 nm thick on a mirror, with no reflection at its front, absorbs 4.9. With only the radiative loss of a perfect absorber with that gap, a film's efficiency would be 8.9%."]}, "run_times": {"this_property": ["HSE06 single point with band energies (16 atoms, 32 k-points, bands at 1 k-point): 39 s on 16 vCPUs (AMD EPYC).", "r²SCAN single point with independent-particle optics, 2 runs (16 atoms, 50 k-points): 8 s (1 k-point for the optics, 57 empty bands) and 18 min (98 empty bands) on 4 vCPUs.", "Together these used 83 vCPU-minutes."]}}